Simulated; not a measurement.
{"formula": "Ca4Al3CrSiBO14", "space_group": "P1", "property": "band gap and magnetic moments under pressure", "method": {"name": "r²SCAN+U (U = 1 eV on Cr), from cells of slightly less and more volume with the shape and atoms relaxed, at 0 K", "program": "dft", "known_error": "In our tests of r²SCAN on nine mostly stiff crystals without moments, the gap's dE/d ln V was on average 1.0 eV from the measured one and its dE/dP 7 meV per GPa, though a soft crystal's error per GPa can be many times that, and those tests say nothing of a magnet's slopes."}, "notes": ["The remaining notes are on the crystal's structure and ground state.", "In our tests on oxides, the gap in r²SCAN with a U missed measured ones by 0.5 eV on average, and was about as often too wide as too narrow.", "r²SCAN+U can choose the wrong magnetic order, or give one to a crystal that really has none."], "caution": "Some of these results are doubtful; see the notes after them.", "values": {"gap_slope_with_pressure_meV_per_GPa": -3.9, "gap_slope_with_log_volume_eV": 0.43, "least_direct_gap_slope_with_log_volume_eV": 0.45, "log_moment_slope_with_log_volume": 0.07, "hydrostatic_bulk_modulus_GPa": 109}, "structure": {"cell": {"a": 4.993, "b": 7.606, "c": 7.633, "alpha": 89.37, "beta": 88.82, "gamma": 90.07}, "sites": [["Ca", "1a", 0, 0, 0], ["Ca", "1a", -0.001, 0.823, 0.5316], ["Ca", "1a", 0.0293, 0.5119, 0.8642], ["Ca", "1a", 0.9873, 0.3229, 0.3255], ["Al", "1a", 0.4678, 0.2997, 0.0371], ["Al", "1a", 0.5032, 0.1399, 0.683], ["Al", "1a", 0.509, 0.6645, 0.1741], ["Cr", "1a", 0.5453, 0.5169, 0.5474], ["Si", "1a", 0.4488, 0.0108, 0.3258], ["B", "1a", 0.5637, 0.8014, 0.8301], ["O", "1a", 0.2056, 0.5199, 0.5446], ["O", "1a", 0.2804, 0.8043, 0.8314], ["O", "1a", 0.3072, 0.492, 0.1086], ["O", "1a", 0.3021, 0.0642, 0.512], ["O", "1a", 0.3105, 0.2431, 0.8431], ["O", "1a", 0.308, 0.8237, 0.2784], ["O", "1a", 0.3219, 0.1471, 0.1849], ["O", "1a", 0.6854, 0.6574, 0.7069], ["O", "1a", 0.6962, 0.7568, 0.9997], ["O", "1a", 0.7013, 0.9667, 0.7616], ["O", "1a", 0.7008, 0.3077, 0.5795], ["O", "1a", 0.716, 0.5866, 0.3465], ["O", "1a", 0.7687, 0.0105, 0.3266], ["O", "1a", 0.8097, 0.2994, 0.0411]], "relaxed_in": "r²SCAN+U (U = 1 eV on Cr)", "starting_structure": "a calculated one from the Materials Project"}, "ground_state": {"method": "r²SCAN+U", "program": "dft", "energy_above_hull_meV_per_atom": 42, "band_gap_eV": 2.29, "magnetic_order": "ferromagnetic", "kind_of_order_is_decided_in_this_method": false}, "notes_on_the_results": {"notes": ["With 2% less and more volume (steps of 0.02 in ln V), and the shape and atoms relaxed, in the same magnetic order, the pressure changes by +2.29 and −2.07 GPa, which is a bulk modulus of 109 GPa. Each 1% of volume changes a by 0.42%, b by 0.28% and c by 0.30%, and the angles too.", "The r²SCAN+U gap changes by −8 meV when squeezed and by +9 meV when stretched, so dE/d ln V is 0.43 eV and dE/dP is −3.9 meV per GPa.", "The least direct gap changes by −9 meV when squeezed and by +10 meV when stretched, so its dE/d ln V is 0.45 eV and its dE/dP is −4.2 meV per GPa.", "The integral of the spin density's size, which is 0.09 μB per atom, changes by −0.13% when squeezed and by +0.14% when stretched, so d ln m/d ln V is 0.07. The net moment doesn't change.", "A slope of under 1 eV in the volume is within the method's error, so even its sign is unsure.", "The remaining notes are on the crystal's structure and ground state.", "The magnetic order is undecided, since the lowest states are too close to rank with confidence.", "The gap depends on the order: in r²SCAN+U and on the same k-points, another state, with opposed spins and no net moment, has a gap that is 0.16 eV wider."]}, "run_times": {"this_property": ["r²SCAN+U relaxation in a fixed cell, 9 runs (24 atoms, 128 k-points, spin-polarised): from 1.8 min (3 steps) to 2.8 min (6 steps) on 16 vCPUs (AMD EPYC), summing to 21 min.", "r²SCAN+U single point with band energies, 3 runs (24 atoms, 128 k-points, bands at 36 k-points, spin-polarised): 56 to 60 s each on 16 vCPUs (AMD EPYC), summing to 2.9 min.", "Together these used 6.3 vCPU-hours."]}}